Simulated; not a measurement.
{"formula": "KMnInCl4", "space_group": "P2_1/m", "property": "orbital make-up of the electronic states", "method": {"name": "r²SCAN+U+rVV10 (U = 1.7 eV on Mn), with Löwdin's projections of the states", "program": "our DFT code", "known_error": "In our tests on eleven compounds of Cr to Ni, VASP's U, which acts on other orbitals than our DFT code's, gave the d states 1 to 9 points more of the valence edge, in one made the lowest empty state another band's, and moved the d states' centre up by up to 0.4 eV and the anion's p down by up to 0.6 in the five where those were compared, while another choice of orbitals often changes a share by 10 to 60% of itself."}, "notes": ["Our DFT code projects the states on free atoms' orbitals, made orthogonal by Löwdin's method, and our own script averages over energy, so counts and shares are approximate.", "A shell's centre is the mean energy of the middle 80% of its filled states, over all its element's atoms, and its marks are the means around their 10% and 90% points. Its count includes its share of the bonds, so a formally empty shell has one too.", "Energies are from the valence-band top, and states are counted down to −12 eV, or −17 for K 3p, In 5s, In 5p and Cl 3p. A shell may have gaps between its marks, so its centre is a mean and needn't be a level. Weight in a distant band can pull a mark far out, and the centre too.", "The U lowers the filled states of the shell that it acts on and raises the empty ones, so these figures depend on its size.", "The shares of the highest filled and the lowest empty state are means over any states that are degenerate with them. Those within 0.3 eV can differ, since a flatter band nearby can outweigh that state.", "The rest of the states lies in shells that aren't named, such as most elements' outer s, or in no orbital, as between the atoms. Most metals' empty p shells aren't projected on, so their neighbours' counts and shares take in part of that weight.", "These states are calculated without spin–orbit coupling, which would split In 5p.", "The remaining notes are on the crystal's structure and ground state.", "In our tests on five chlorides and bromides, the gap in r²SCAN with a U was up to 1.5 eV too narrow.", "r²SCAN+U+rVV10 can choose the wrong magnetic order, or give one to a crystal that really has none."], "values": {"filled_shells": {"K 3p": {"electrons_per_atom": 6.0, "centre_eV": -12.48, "lower_mark_eV": -12.5, "upper_mark_eV": -12.4}, "Mn 3d": {"electrons_per_atom": 5.2, "centre_eV": -2.97, "lower_mark_eV": -4.2, "upper_mark_eV": -0.9}, "In 5s": {"electrons_per_atom": 1.9, "centre_eV": -1.81, "lower_mark_eV": -4.5, "upper_mark_eV": -0.1}, "In 5p": {"electrons_per_atom": 0.7, "centre_eV": null, "lower_mark_eV": null, "upper_mark_eV": -1.8}, "Cl 3p": {"electrons_per_atom": 5.6, "centre_eV": -2.45, "lower_mark_eV": -4.0, "upper_mark_eV": -1.1}}, "shares_within_0.3_eV_of_the_valence_band_top_percent": {"Cl 3p": 45, "In 5s": 44, "Mn 3d": 8, "the rest": 3}, "shares_within_0.3_eV_of_the_conduction_band_bottom_percent": {"In 5p": 52, "Mn 3d": 25, "Cl 3p": 7, "the rest": 16}, "shares_of_the_highest_filled_state_percent": {"Cl 3p": 47, "In 5s": 43, "Mn 3d": 8, "the rest": 2}, "shares_of_the_lowest_empty_state_percent": {"In 5p": 52, "Mn 3d": 12, "Cl 3p": 4, "the rest": 32}}, "structure": {"cell": {"a": 7.05, "b": 6.963, "c": 8.68, "beta": 109.01}, "sites": [["K", "2e", 0.2152, 0.25, 0.0486], ["Mn", "2e", 0.7794, 0.25, 0.2087], ["In", "2e", 0.2751, 0.25, 0.5642], ["Cl", "2e", 0.5745, 0.25, 0.374], ["Cl", "2e", 0.5936, 0.25, 0.9288], ["Cl", "4f", -0.0129, 0.4949, 0.7369]], "relaxed_in": "r²SCAN+U+rVV10 (U = 1.7 eV on Mn)", "starting_structure": "a calculated one from the Alexandria database"}, "ground_state": {"method": "r²SCAN+U+rVV10", "program": "our DFT code", "energy_above_hull_meV_per_atom": 80, "magnetic_order": "antiferromagnetic"}, "notes_on_the_results": {"notes": ["Part of In 5p lies far down, among the s bands, which pull its lower mark down to −14.8 eV, and can pull its centre too, which comes out at −5.11 eV, so neither is given as a value.", "The highest energy at which K 3p holds most of the states is −12.37 eV, and the next band begins 7.70 eV above that."]}, "run_times": {"this_property": ["Our DFT code, r²SCAN+U+rVV10 single point with density of states (28 atoms, 3×3×3 k-mesh, 252-point k-mesh for the density of states, spin-polarised): 8.4 min on 16 vCPUs (Intel Xeon)."]}}